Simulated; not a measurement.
{"formula": "Ag2SnTe2S", "space_group": "Cmc2_1", "property": "Pockels effect", "method": {"name": "r²SCAN perturbation theory for χ⁽²⁾, the Raman tensors and the Born charges, and r²SCAN+rVV10 finite displacements for the vibrations at Γ, in a clamped cell at 0 K and at low optical frequency", "program": "The DFT code, with our own scripts for combining those by Veithen, Gonze and Ghosez's formula", "known_error": "The error of these figures isn't known, since our tests against measurement counted no such run."}, "notes": ["Where a cation has a lone pair, as Pb, Bi and Sn can, r²SCAN can greatly overstate the polar distortion, as it did in PbTiO₃ and Sn₂P₂S₆.", "The values leave out spin–orbit coupling.", "The remaining notes are on the crystal's structure and ground state.", "r²SCAN+rVV10 puts Cu's and Ag's filled d levels too high, so such a compound's gap is typically 0.6 to 1.1 eV too narrow, and can close."], "caution": "Some of these results are doubtful; see the notes after them.", "structure": {"cell": {"a": 13.343, "b": 7.507, "c": 7.085}, "sites": [["Ag", "8b", 0.1448, 0.1743, 0], ["Sn", "4a", 0, 0.3425, 0.4975], ["Te", "8b", 0.1694, 0.1762, 0.6142], ["S", "4a", 0, 0.3503, 0.1368]], "relaxed_in": "r²SCAN+rVV10", "starting_structure": "a calculated one from the Alexandria database"}, "values": {"largest_r_pm_per_V": null, "largest_n3r_pm_per_V": null, "largest_n3r_over_the_permittivity_along_the_field_pm_per_V": null}, "ground_state": {"method": "r²SCAN+rVV10", "program": "dft", "energy_above_hull_meV_per_atom": 72, "magnetic_order": "none"}, "notes_on_the_results": {"notes": ["This run failed a check, so its figures are only in these notes, as calculated, and aren't given as values. In r²SCAN+rVV10 the gap is only 0.17 eV, under our limit of 0.3 eV, below which a response of third order may be far off. In r²SCAN+rVV10 the least direct gap is only 0.26 eV, under our limit of 0.7 eV, below which a response of third order depends strongly on the gap, and may not be converged. In r²SCAN+rVV10 the least direct gap is only 0.26 eV, under our limit of 0.3 eV, below which the response to a field may not be converged.", "The electrons' response keeps r²SCAN's own gap, which is about 0.3 eV on its k-mesh, though a mesh can miss the band edges. The cell is clamped, as above its acoustic resonances, so the part that a piezoelectric strain adds is left out.", "r in pm/V, with its electrons' and its ions' parts in brackets, and x, y and z along a, b and c: r₃₃ = +26.8 (+22.5, +4.31), r₁₃ = −6.81 (−5.69, −1.13), r₅₁ = −6.31 (−4.99, −1.32), r₄₂ = +4.78 (+5.35, −0.57), r₂₃ = +3.83 (+5.76, −1.93), and symmetry gives the rest.", "The largest coefficient for any polarisation of the light and direction of the field is 26.8 pm/V, for light polarised along c and a field along c. The clamped permittivity along that field is 16.1.", "Of that coefficient, taken as positive, the electrons give +22.5 pm/V and the ions +4.31. The ions' largest parts come from the vibrations at 126 cm⁻¹ (+2.05 pm/V, with its kinetic energy 61% on Te and 35% on Ag), 277 cm⁻¹ (+1.57 pm/V, with 87% on S and 12% on Sn) and 130 cm⁻¹ (+1.17 pm/V, with 57% on Te and 40% on Ag).", "The electrons' refractive index n at low frequency is 3.320 for light polarised along a, 3.416 along b and 3.544 along c. A field E changes the refractive index n by −n³rE/2.", "The product n³r reaches 1195 pm/V, for about the same light and field as r.", "The ratio of n³r to the clamped permittivity along the field reaches 74.3 pm/V, for about the same light and field as r."]}, "run_times": {"this_property": ["r²SCAN DFPT Raman tensors and χ⁽²⁾ with their ground state (12 atoms, 36 k-points, 8×8×8 k-mesh for the density and further k-points of its own for the field's response): 61 min on 16 vCPUs (AMD EPYC).", "r²SCAN+rVV10 finite-difference Γ-point phonons with their ground state (12 atoms, 120 k-points): 5.2 min on 16 vCPUs (AMD EPYC).", "r²SCAN DFPT permittivity and Born charges with their ground state (12 atoms, 120 k-points, further k-points of its own for the field's response): 3.5 min on 16 vCPUs (AMD EPYC).", "Together these used 19 vCPU-hours."]}}